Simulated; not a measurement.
{"title": "A matched pair for the selective deposition of HfO₂: HfCl₄, with pyridine as the inhibitor, on Cu(111) and on hydroxylated Si₃N₄", "precursor": "HfCl₄ [hafnium tetrachloride]", "inhibitor": "pyridine", "co-reactant": "H₂O [water]", "series": ["Selective deposition: HfCl₄ [hafnium tetrachloride], after each inhibitor, on two surfaces. The first is bare Cu(111), and the second is β-Si₃N₄(0001) with 6.0 OH and 6.0 NH per nm²", "Selective deposition: HfCl₄ [hafnium tetrachloride], after pyridine, on two surfaces. The first is bare Cu(111), and the second is each member in turn"], "method": "Plane-wave PAW DFT, on periodic slabs. Learned potentials quenched any glass and proposed the poses and paths, and r²SCAN+rVV10 refined the lowest, so it gives the structures, bond lengths and charges. The other functionals' energies are single points on those structures, with hybrids only where the slab has a gap. A lower pose or path may exist, and only a few sorts of first reaction were searched. On a layer those were up to three sorts at what is left of the surface, and one attack on the inhibitor.", "known_errors": "Such calculations failed our test of whether they predict a measured selectivity. A kinetic rule, which we fixed beforehand, turned their energies into a call of growth on one surface, on the other, or with no selectivity. It was right for 22 of 50 published cases (44%), where always saying “no selectivity” is right for 25. Of the 25 selective cases it got 6 and had 3 backwards, and it called 9 of the other 25 selective. Where all the functionals agreed it was right for 19 of 38. On 24 further cases it got 11, as does that same guess. This tests the slabs, the energies and that rule together, and says nothing of any one energy's accuracy. The simpler comparisons of rates that are given here weren't tested themselves, and neither they nor the methods' agreement should be read as a forecast of whether or where a film grows. Each surface is one small, ideal patch, which is taken to stay as it is. A rate is that of the most reactive site that was found, however scarce, so a face with few such sites can seem as reactive as one with many. Steps, grain boundaries, dirt, later reactions, the precursor's decomposition in the gas and the growth of nuclei are left out, so a ratio of first steps' rates isn't a film's selectivity. This method's transition states missed our check against measurements: r²SCAN+rVV10 put 18 of 19, mostly of small molecules on silicon and metals, lower against the gas than experiments do, and was off by 0.38 eV on average (76% of their mean size, or 3.7 decades in a rate at 250 °C), and rev-vdW-DF2 by 0.30 eV (59%). A second check judged r²SCAN+rVV10's mean errors by pass marks that we fixed beforehand. Its measurements are mostly of small molecules, and its desorptions mostly of weakly bound ones, near 200 K. The 55 free-energy barriers to desorption from metals were 22% off, mostly too high, which passes, but is no better than guessing one value for all (rev-vdW-DF2 was 30% off, mostly too low, and misses). Without Au and Ag r²SCAN+rVV10's error is 32%, which would miss. The 31 on bare oxides and graphite were 18% off, which passes (rev-vdW-DF2 was 29% off, and misses). The 20 prefactors of desorption were 1.5 decades off, mostly too high, which only just passes, but is no better than guessing one value for all. The 16 free-energy barriers to a first reaction on metals were 26% off, mostly too low, which misses (rev-vdW-DF2 was 26% off, mostly too low, and misses). The 14 free-energy barriers to a layer's decomposition on metals were 51% off, mostly too high, which misses, and is no better than guessing one value for all (rev-vdW-DF2 was 50% off, and misses). The worst was four times too high, in a perfect layer that left its fragments no free site, and 3 more layers gave no value. The 10 chances that a precursor reacts at a collision were 4.2 decades off, too high in 8, which misses, and is no better than guessing one value for all (rev-vdW-DF2 was 4.0 decades off, too high in 8, and misses). About half of those references are our estimates from the dose that saturates a face, whereas the calculation is for its best site. The 12 chances that H₂ or CH₄ reacts at a collision with a metal were 1.6 decades off, too high in 12, which passes (rev-vdW-DF2 was 1.0 decades off, too high in 10, and passes). The 43 full layers' densities were 27% off, which misses. On metals the outcome was right for 42 of 43 molecules that react on heating, and 18 of 27 that leave whole, which misses. Another 5 of its slowest cases hadn't ended. No rate was checked for a precursor of Mo, Ru or Hf, on a native oxide, or for any precursor on a layer. The hydroxylated Si₃N₄ slab isn't in its lowest form. The values here count from the slab as it was prepared, unless they say otherwise.", "definitions": "Energies are electronic ones, in eV, with no zero-point term. A binding energy, a top and a reaction energy count from the surface and the molecule apart, and are negative where they lie lower. A reaction's top is its highest saddle, or what stands in for one, and its products may lie higher still. Its barrier is that top above the whole molecule's bound state, as it's given. No barrier was searched between that state and the gas or a path's start, so the desorption barrier is taken as the binding's size. A reaction's values are those of the site where its path was followed, and its product may lie lower at another. A table of the fastest reaction's rates takes each method's own fastest at each temperature. But on a layer each reaction's way in from the gas was followed too, and gives the top where it's the harder step. A layer's loss counts from the intact layer, with any co-reactant apart. It's that of one of the better-held molecules, so a weaker one may go sooner, and the last ones later. A method that has no value for it is given r²SCAN+rVV10's in the fates. Those and the uptakes are a freshly dosed layer's, before any co-reactant. A star marks what is bound to the surface, and ·H a molecule or ligand that has taken up a hydrogen.", "rates": {"about": "Rates are by transition-state theory, from each named method's energies on r²SCAN+rVV10's structures, with a value for each temperature. The spread is the range of the methods' logarithms. rev-vdW-DF2 and optB88-vdW are close kin, so their agreement shows little. Gases are ideal, with their translation, rigid rotation, symmetry number and spin. Calculated vibrations are r²SCAN+rVV10's harmonic ones, of the whole molecule and of the surface's light atoms that it engages. A small imaginary one counts as real, and any under 50 cm⁻¹ is raised to that. Vibrations from the clean face are r²SCAN+rVV10's harmonic ones for the same sort of state without the inhibitor, so they leave out any entropy that crowding takes. Estimated vibrations come from a rule of ours, which turns a gas's rigid motions into soft vibrations and is fitted to calculated ones, so their prefactors are only typical ones. On 919 calculated states, most of them outside that fit, it misses the free energy's thermal part by 12% on average (about 13-fold in a rate at 280 °C), and by far more with bulky ligands, so it's shifted to match a like calculated state where there is one. Every site is taken to cover 0.2 nm², to match the calculated one, to ignore its neighbours and to trap each molecule that strikes it while it's empty. Desorption follows from that by detailed balance. “At once” marks a constant over kT/h, about 10¹³ s⁻¹, where this theory fails and no spread is given. A reaction's rate is how fast an unreacted site is converted for good, if that were its only reaction. A product can fall back until its by-product leaves, or until a further step uses it up, which is assumed to take a second. Only the time that a site spends unreacted is counted, so a rate can exceed that step's. A layer's group that leaves as a molecule counts as lost only once it's in the gas. An H atom that splits off an arriving molecule on a metal is assumed not to return. The rate includes the wait for a molecule, so it can't exceed the collisions, and methods that all reach that limit may still differ on the barrier. Tunnelling, other conformers and a weakly bound molecule's free gliding are left out, so the spread isn't the whole error. These are single steps on an ideal face, and not rates of growth.", "celsius": [150, 250, 350], "pressures_Pa": {"precursor": 10, "inhibitor": 100, "co-reactant": 100}}, "surfaces": {"Cu(111)": {"is": "bare Cu(111)", "work_function_eV": {"r²SCAN+rVV10": 4.93}}, "hydroxylated Si₃N₄": {"is": "β-Si₃N₄(0001) with 6.0 OH and 6.0 NH per nm²", "note": "The crystal's own narrow channels run straight through the slab, to its held back. Its lowest empty level lies at its back.", "slab's_band_edges_from_the_vacuum_eV": {"r²SCAN+rVV10": {"highest_filled": -6.61, "lowest_empty": -1.92}, "HSE06-D3(BJ)": {"highest_filled": -7.25, "lowest_empty": -2.17}}}}, "precursor_on_the_clean_surfaces": {"Cu(111)": {"cell": "0.88 nm², 64 atoms before the gas, 4×4 k-points and 510 eV", "whole_molecule": {"held_by": "4 bonds between its Hf and the face's Cu and 3 bonds between its Cl and the face's Cu", "shortest_distances_Å": {"its Hf to the face's Cu": 2.51, "its Cl to the face's Cu": 2.43}, "its_most_stretched_bond": "Hf–Cl, by 8%", "bader_charge_of_the_bound_molecule_e": -0.3, "binding_energy_eV": {"r²SCAN+rVV10": -1.24, "rev-vdW-DF2": -0.72, "optB88-vdW": -0.78, "spread": "0.52 eV (42%)"}, "vibrations": "calculated", "desorption": {"log10_prefactor_per_second_at_250_C": 16.5, "log10_rate_constant_per_second": {"r²SCAN+rVV10": [3.0, 5.6, 7.4], "rev-vdW-DF2": [9.2, 10.6, 11.6], "optB88-vdW": [8.5, 10.1, 11.1], "spread": [6.2, 5.0, 4.2]}}}, "fastest_reaction_by_r²SCAN+rVV10_at_250_C": {"equation": "HfCl₄ → HfCl₃* + Cl*", "doubts": ["Some of these results are doubtful; see the notes after them."], "sort": "scission of its Hf–Cl bond", "lengths_at_its_top_Å": {"Hf–Cl, parting": 2.95}, "bader_charge_of_the_gas's_atoms_at_its_end_e": -0.21, "reaction_energy_eV": {"r²SCAN+rVV10": -1.19, "rev-vdW-DF2": -0.71, "optB88-vdW": -0.77, "spread": "0.48 eV (40%)"}, "vibrations": "calculated", "log10_prefactor_per_second_at_250_C": 12.8, "notes_on_the_results": {"doubts": ["By r²SCAN+rVV10 at 250 °C its product mostly falls back, so its rate rests on the assumed further step, and would be higher if that is quicker, as when its parts move apart on the metal or one of them desorbs."]}}}, "hydroxylated Si₃N₄": {"cell": "1.50 nm², 150 atoms before the gas, 1×1 k-points and 540 eV", "doubts": ["Some of these results are doubtful; see the notes after them."], "whole_molecule": {"held_by": "1 bond between its Hf and the face's O and 4 hydrogen bonds between its Cl and the face's H", "shortest_distances_Å": {"its Hf to the face's O": 1.94, "its Cl to the face's H": 2.16}, "its_most_stretched_bond": "Hf–Cl, by 8%", "bader_charge_of_the_bound_molecule_e": -0.16, "binding_energy_eV": {"r²SCAN+rVV10": -1.52, "rev-vdW-DF2": -1.25, "optB88-vdW": -1.51, "HSE06-D3(BJ)": -1.66, "ωB97M-V": -1.65, "spread": "0.41 eV (27%)"}, "vibrations": "calculated", "desorption": {"log10_prefactor_per_second_at_250_C": 17.3, "log10_rate_constant_per_second": {"r²SCAN+rVV10": [0.6, 3.8, 5.9], "rev-vdW-DF2": [3.7, 6.3, 8.0], "optB88-vdW": [0.6, 3.8, 6.0], "HSE06-D3(BJ)": [-1.1, 2.4, 4.8], "ωB97M-V": [-1.1, 2.4, 4.8], "spread": [4.8, 3.9, 3.2]}}}, "fastest_reaction_by_r²SCAN+rVV10_at_250_C": {"equation": "O–H* + HfCl₄ → O–HfCl₃* + HCl", "doubts": ["Some of these results are doubtful; see the notes after them."], "sort": "exchange of its Cl with the face's O–H", "lengths_at_its_top_Å": {"O–H, parting": 1.01, "H–Cl, forming": 1.93, "Hf–O, forming": 2.29}, "reaction_energy_with_the_by_product_in_the_gas_eV": {"r²SCAN+rVV10": 0.27, "rev-vdW-DF2": 0.43, "optB88-vdW": 0.24, "HSE06-D3(BJ)": 0.17, "ωB97M-V": 0.06, "spread": "0.37 eV (137%)"}, "the_same_with_the_product_settled_to_a_lower_form_which_the_rates_do_not_use_eV": {"r²SCAN+rVV10": -0.07, "rev-vdW-DF2": -0.03, "optB88-vdW": -0.2, "HSE06-D3(BJ)": -0.26, "ωB97M-V": -0.2, "spread": "0.23 eV"}, "desorption_barrier_of_the_by_product_eV": {"r²SCAN+rVV10": 0.41, "rev-vdW-DF2": 0.35, "optB88-vdW": 0.41, "HSE06-D3(BJ)": 0.4, "ωB97M-V": 0.39, "spread": "0.06 eV (15%)"}, "vibrations": "calculated", "log10_prefactor_per_second_at_250_C": 12.3, "notes_on_the_results": {"doubts": ["Another proposed path, which might be lower, came to nothing in DFT.", "A path with a saddle 0.22 eV lower was passed over, for its poorer product or its other stages."]}}, "other_reactions": [{"equation": "N–H* + HfCl₄ → N–HfCl₃* + HCl", "doubts": ["Some of these results are doubtful; see the notes after them."], "r²SCAN+rVV10": {"reaction_energy_with_the_by_product_in_the_gas_eV": 0.58, "the_same_with_the_product_settled_to_a_lower_form_which_the_rates_do_not_use_eV": 0.41}, "notes_on_the_results": {"doubts": ["Another proposed path, which might be lower, came to nothing in DFT.", "A stretch of its way has no located saddle, and a higher one may lie there."]}}], "notes_on_the_results": {"doubts": ["One of the face's protons moved to, or well towards, another atom under the bound molecule. The binding includes that, and no barrier to it was searched for."]}}}, "inhibitor_on_the_clean_surfaces": {"Cu(111)": {"cell": "0.88 nm², 64 atoms before the gas, 4×4 k-points and 510 eV", "whole_molecule": {"held_by": "1 bond between its N and the face's Cu", "shortest_distances_Å": {"its N to the face's Cu": 2.07}, "bader_charge_of_the_bound_molecule_e": 0.04, "binding_energy_eV": {"r²SCAN+rVV10": -0.98, "rev-vdW-DF2": -0.78, "optB88-vdW": -0.84, "spread": "0.20 eV (20%)"}, "vibrations": "calculated", "desorption": {"log10_prefactor_per_second_at_250_C": 16.4, "log10_rate_constant_per_second": {"r²SCAN+rVV10": [6.1, 8.1, 9.4], "rev-vdW-DF2": [8.5, 10.0, 11.0], "optB88-vdW": [7.7, 9.4, 10.5], "spread": [2.4, 1.9, 1.6]}}}, "fastest_reaction_by_r²SCAN+rVV10_at_250_C": {"equation": "pyridine → C₅H₄N* + H*, by C–H scission", "doubts": ["Some of these results are doubtful; see the notes after them."], "sort": "scission of one of its C–H bonds", "lengths_at_its_top_Å": {"C–H, parting": 1.57}, "bader_charge_of_the_gas's_atoms_at_its_end_e": -0.69, "reaction_energy_eV": {"r²SCAN+rVV10": -0.76, "rev-vdW-DF2": -0.35, "optB88-vdW": -0.32, "spread": "0.44 eV (58%)"}, "vibrations": "calculated", "log10_prefactor_per_second_at_250_C": 12.6, "notes_on_the_results": {"doubts": ["By r²SCAN+rVV10 at 250 °C its H could return within a second, so its rate holds only if that H is carried off."]}}}, "hydroxylated Si₃N₄": {"cell": "1.50 nm², 150 atoms before the gas, 1×1 k-points and 540 eV", "whole_molecule": {"held_by": "1 hydrogen bond between its N and the face's H", "shortest_distances_Å": {"its N to the face's H": 1.6}, "bader_charge_of_the_bound_molecule_e": 0.09, "binding_energy_eV": {"r²SCAN+rVV10": -0.8, "rev-vdW-DF2": -0.77, "optB88-vdW": -0.89, "HSE06-D3(BJ)": -0.83, "ωB97M-V": -0.76, "spread": "0.13 eV (16%)"}, "vibrations": "calculated", "desorption": {"log10_prefactor_per_second_at_250_C": 16.4, "log10_rate_constant_per_second": {"r²SCAN+rVV10": [8.0, 9.6, 10.7], "rev-vdW-DF2": [8.3, 9.9, 10.9], "optB88-vdW": [6.9, 8.8, 10.0], "HSE06-D3(BJ)": [7.6, 9.3, 10.4], "ωB97M-V": [8.4, 9.9, 10.9], "spread": [1.5, 1.1, 0.9]}}}, "reactions": "None was found, of the sorts that are searched."}}, "inhibitor_layers": {"Cu(111)": {"form": "a layer of C₅H₄N from pyridine, held by N–Cu and C–Cu bonds (pyridine → C₅H₄N* + ½ H₂)", "molecules_in_the_cell": 7, "molecules_per_nm2": 4.7, "height_Å": 5.3, "bonds_to_the_face": {"C–Cu": {"for_each_molecule": 1.7, "mean_Å": 2.06}, "N–Cu": {"for_each_molecule": 1.0, "mean_Å": 2.0}}, "share_of_the_face_hidden_from_above": 0.95, "widest_opening_from_above_Å": 1.0, "widest_opening_with_one_missing_Å": 2.7, "energy_of_adding_the_first_eV": {"r²SCAN+rVV10": -0.44, "rev-vdW-DF2": -0.2, "optB88-vdW": -0.22, "spread": "0.24 eV (55%)"}, "loss_by_H₂O": {"equation": "C₅H₄N* + H₂O → pyridine + OH*", "doubts": ["Some of these results are doubtful; see the notes after them."], "reaction_energy_with_the_by_product_in_the_gas_eV": {"r²SCAN+rVV10": 0.17, "rev-vdW-DF2": 0.15, "optB88-vdW": 0.19, "spread": "0.04 eV (24%)"}, "vibrations": "calculated", "log10_rate_per_molecule_per_second": {"r²SCAN+rVV10": [-5.6, -4.2, -3.2], "rev-vdW-DF2": [-6.6, -5.0, -3.9], "optB88-vdW": [-5.8, -4.3, -3.3], "spread": [1.0, 0.8, 0.7]}, "notes_on_the_results": {"doubts": ["A stretch of its way has no located saddle, and a higher one may lie there."]}}, "notes_on_the_results": {"doubts": ["At 200 °C, with the inhibitor at 100 Pa and what it gives off at 0.1 Pa, this layer's free energy is about 0.8 eV a cell above that of a layer of 2 molecules, by r²SCAN+rVV10 and a lone molecule's thermal terms. So it would fill only with more of the inhibitor, or less of that gas."]}}, "hydroxylated Si₃N₄": {"no_layer": "No layer was built, since by r²SCAN+rVV10 the whole molecule leaves within a second even at 100 °C, and no reaction that was found would leave a lasting product within an hour at 1 kPa and up to 400 °C."}}, "precursor_on_a_full_layer": {"Cu(111)": {"note": "These take the layer as given, though r²SCAN+rVV10 doesn't show it to stay at 350 °C.", "cell": "1.48 nm², with 178 atoms in the slab and its layer, 2×2 k-points and a cutoff of 510 eV", "not_searched": ["The products of an attack at the N that anchors the inhibitor, with a ligand going to the face's Cu didn't keep their bonds as DFT relaxed them."], "whole_molecule": {"held_by": "no bond or hydrogen bond, going by distances", "shortest_distances_Å": {"its Hf to an inhibitor's H": 3.07}, "height_of_its_Hf_above_the_undisturbed_layer's_highest_heavy_atom_Å": 3.6, "bader_charge_of_the_bound_molecule_e": -0.15, "binding_energy_eV": {"r²SCAN+rVV10": -0.38, "rev-vdW-DF2": -0.34, "optB88-vdW": -0.5, "spread": "0.16 eV (42%)"}, "vibrations": "estimated", "desorption": {"log10_rate_constant_per_second": {"r²SCAN+rVV10": ["at once", "at once", "at once"], "rev-vdW-DF2": ["at once", "at once", "at once"], "optB88-vdW": [11.9, 12.8, "at once"]}}}, "fastest_reaction_by_r²SCAN+rVV10_at_250_C": {"equation": "HfCl₄ → HfCl₃* + Cl*", "doubts": ["Some of these results are doubtful; see the notes after them."], "sort": "scission of its Hf–Cl bond", "lengths_at_its_top_Å": {"Hf–Cl, parting": 3.4}, "reaction_energy_eV": {"r²SCAN+rVV10": 0.29, "rev-vdW-DF2": 0.66, "optB88-vdW": 0.53, "spread": "0.37 eV (128%)"}, "vibrations": "from the clean face and estimated", "log10_prefactor_per_second_at_250_C": 12.7, "notes_on_the_results": {"doubts": ["By r²SCAN+rVV10 at 250 °C its product mostly falls back, so its rate rests on the assumed further step, and would be higher if that is quicker.", "The search moved inhibitors by up to 2.0 Å across the face, and the energies include that. No barrier to those moves was calculated, so the layer may block more than this shows."]}}}}, "precursor_on_a_layer_with_one_molecule_missing": {"Cu(111)": {"note": "These take the layer as given, though r²SCAN+rVV10 doesn't show it to stay at 350 °C.", "cell": "1.48 nm², with 168 atoms in the slab and its layer, 2×2 k-points and a cutoff of 510 eV", "doubts": ["Some of these results are doubtful; see the notes after them."], "whole_molecule": {"held_by": "bonding of its Hf to an inhibitor's C", "shortest_distances_Å": {"its Hf to an inhibitor's C": 2.66}, "height_of_its_Hf_above_the_undisturbed_layer's_highest_heavy_atom_Å": 1.2, "bader_charge_of_the_bound_molecule_e": -0.14, "binding_energy_eV": {"r²SCAN+rVV10": -0.73, "rev-vdW-DF2": -0.6, "optB88-vdW": -0.83, "spread": "0.23 eV (32%)"}, "vibrations": "estimated", "desorption": {"log10_prefactor_per_second_at_250_C": 16.8, "log10_rate_constant_per_second": {"r²SCAN+rVV10": [8.9, 10.4, 11.5], "rev-vdW-DF2": [10.4, 11.6, 12.4], "optB88-vdW": [7.7, 9.4, 10.6], "spread": [2.7, 2.2, 1.8]}}}, "notes_on_the_results": {"doubts": ["The whole precursor also has a lower state between the inhibitors. In r²SCAN+rVV10 it lies at -1.30 eV from the gas, and a held structure on that way in at -0.63. The rates don't wait in it, and so may be too high where it's cool."]}}}, "comparison": {"about": "These are calculated steps on ideal slabs, and no forecast of whether or where a film grows, even where the methods agree. A rule that we built on such steps called 22 of 50 published cases of selective deposition rightly (44%), where always saying “no selectivity” gets 25. What follows comes from the same states as the rates above. The precursor's uptake is how often an empty site gains it for at least a second. Where the bound molecule stays that long, every collision is assumed to count, less any that a calculated saddle before that state turns back. Otherwise it's the collisions times the chance of its likeliest reaction that leaves its central atom there. It has a range where a product can fall back or carry that atom off, or where the whole molecule, if it ignored its neighbours, would fill most sites but leaves within a second, as the further step that uses that state up takes a second or no time. Where r²SCAN+rVV10 has a by-product leave within that second, its calculated exit is the further step, and gives no range. By our own criterion the inhibitor stays where a lone molecule takes the layer's form within 100 s at 100 Pa, and then can't return to the gas within a second. A form that loses an H to a metal, or an acidic one to a bare metallic nitride's N or a metal's adsorbed O (whose hop to the metal is assumed), stays instead unless it's over 0.2 eV uphill in free energy, with that H adsorbed or gone as H₂ at 0.1 Pa, and always where we lack the H's energy. The layer is then taken to be complete, unless heat removes one of its molecules, or takes one over the top of a scission on a metal (other than a β hydrogen's), within a second, which may only thin it, and the precursor then has no rate. Nor has it where a form that wouldn't last crosses such a top, or loses one of two fragments other than H, sooner than it returns to the gas. Otherwise, where no form stays the surface is taken to be clean, though a few molecules may still break there, and where only another form does, whose layer wasn't calculated, the precursor has no rate. A layer is full by our own cut-off on what a further molecule gains, and a missing molecule's site is as it was before the inhibitor came. Further bonds, cross-links and reactions of a molecule's leftover ligands are left out, and only a few sorts of loss were searched. A form that has given off a by-product is assumed not to return, though on a hydroxylated oxide it might, by taking a neighbouring OH's proton.", "the_inhibitor's_fate": {"Cu(111)": {"note": "These leave out its decomposition, which has no calculated rate.", "r²SCAN+rVV10": ["stays but may not fill its layer", "stays only if its by-product can't return", "doesn't stay"], "rev-vdW-DF2": ["doesn't stay", "doesn't stay", "doesn't stay"], "optB88-vdW": ["doesn't stay", "doesn't stay", "doesn't stay"]}, "hydroxylated Si₃N₄": {"r²SCAN+rVV10": ["doesn't stay", "doesn't stay", "doesn't stay"], "rev-vdW-DF2": ["doesn't stay", "doesn't stay", "doesn't stay"], "optB88-vdW": ["doesn't stay", "doesn't stay", "doesn't stay"], "HSE06-D3(BJ)": ["doesn't stay", "doesn't stay", "doesn't stay"], "ωB97M-V": ["doesn't stay", "doesn't stay", "doesn't stay"]}}, "log10_of_the_precursor's_uptake_on_Cu(111)_over_that_on_hydroxylated Si₃N₄": {"without the inhibitor": {"r²SCAN+rVV10": ["-3.0 to 6.8", "-5.5 to 6.5", "-0.9 to 6.2"], "rev-vdW-DF2": ["-8.8 to 9.2", "-1.8 to 8.4", "-3.3 to 7.7"], "optB88-vdW": ["-8.1 to 6.5", "-9.6 to 6.2", "-4.6 to 6.0"], "spread": [5.8, 7.8, 3.7]}}, "at_250_C": {"the inhibitor": "By r²SCAN+rVV10, on Cu(111) the inhibitor stays only if its by-product can't return, and on hydroxylated Si₃N₄ it doesn't stay. On Cu(111) the layer's form lasts only if the H that it loses is carried off. On Cu(111) the full layer's free energy is about 1.2 eV a cell above that of the clean face, with its by-product at 0.1 Pa, so it may not fill. On Cu(111) no rate is given for the layer's loss by heat. By rev-vdW-DF2 and optB88-vdW, on Cu(111) it doesn't stay.", "without the inhibitor": "By r²SCAN+rVV10, on Cu(111) the precursor is taken up by reacting (HfCl₄ → HfCl₃* + Cl*), at about 10^-1 s⁻¹, or at about 10^4 s⁻¹ if that product, which can fall back, is used up at once. On hydroxylated Si₃N₄ the precursor is taken up by reacting (O–H* + HfCl₄ → O–HfCl₃* + HCl), at about 10^-2 s⁻¹, or at about 10^4 s⁻¹ if the whole molecule, which fills most sites but leaves within a second, is used up at once. On hydroxylated Si₃N₄ that reaction may have an easier way than the one that is given, so the rate may be too low. Its calculated uptake is left undecided between the two by all 3 methods."}}, "run_times": {"about": "Measured hours of all the calculations that this pair draws on, most of which other records share. A card is a GPU.", "programs": ["dft", "dft", "PET-MAD-S 1.6.0", "dft-python", "simple-dftd3 1.7"], "r²SCAN+rVV10": {"core_hours": 726.89}, "rev-vdW-DF2": {"core_hours": 134.81}, "optB88-vdW": {"core_hours": 138.06}, "HSE06-D3(BJ)": {"core_hours": 1.4, "card_hours": 0.06}, "ωB97M-V": {"core_hours": 5.46, "card_hours": 0.13}, "searches, and other runs": {"core_hours": 448.45, "card_hours": 0.16}}}